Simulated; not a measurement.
{"formula": "BaCd(SeO4)2", "space_group": "R-3", "property": "spin–orbit splittings at the band edges", "method": {"name": "r²SCAN with spin–orbit coupling", "program": "dft", "known_error": "In our tests on 11 semiconductors with no atom heavier than tellurium, r²SCAN's split-off energies were typically 5% under the measured ones (in Carrier and Wei, arXiv:cond-mat/0403409), while its gaps are usually too narrow, and its spin splittings have had only one test against measurement (Sakano et al., arXiv:1205.3005)."}, "notes": ["The bands, and so the gap, were made self-consistent with spin–orbit coupling, with no atom moved.", "The crystal has an inversion, which with time reversal keeps every level twofold, so no band's spins are split.", "Coordinates of k are in the reciprocal axes of the conventional cell.", "The remaining notes are on the crystal's structure and ground state.", "The gap in r²SCAN is typically 20 to 30% too narrow, by our tests."], "structure": {"cell": {"a": 5.166, "c": 22.858}, "sites": [["Ba", "3a", 0, 0, 0], ["Cd", "3b", 0, 0, 0.5], ["Se", "6c", 0, 0, 0.2477], ["O", "6c", 0, 0, 0.3198], ["O", "18f", 0.0139, 0.3121, 0.7734]], "relaxed_in": "r²SCAN", "starting_structure": "a calculated one from the Alexandria database"}, "values": {"r²SCAN_gap_without_the_coupling_eV": 3.9, "r²SCAN_gap_with_the_coupling_eV": 3.9, "valence_top_at": "near k = (0.14, 0.42, 0.81)", "conduction_bottom_at": "Γ", "valence_spin_splitting_meV": 0, "valence_spin_splitting_coefficient_α_eV_Å": 0, "conduction_spin_splitting_meV": 0, "conduction_spin_splitting_coefficient_α_eV_Å": 0}, "ground_state": {"method": "r²SCAN", "program": "dft", "energy_above_hull_meV_per_atom": 21, "magnetic_order": "none"}, "notes_on_the_results": {"notes": ["Without the coupling, neither edge is a threefold level that lies clear of the other bands, so no split-off energy is given."]}, "run_times": {"this_property": ["r²SCAN+SOC single point with band energies (12 atoms, 49 k-points, with a search for the band edges over many further k-points): 17 s on 16 vCPUs (Intel Xeon)."]}}